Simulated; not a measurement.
{"series": "Responses to fields and strains: ZrO2 with 1 X on cation sites and 1 anion vacancy, in a cell of 32 formula units, stress-free", "what_changes": "the element X", "about": "These values are gathered from the members' own records, and the series may have further members that aren't given here. A pair of members is compared in the methods that have both. The methods disagree on it if two put it in opposite orders, each by more than any stated margin, and it's otherwise too close to tell if one is within that margin. Signs are counted likewise. A percentage is null where the mean size is within the margin. Agreement between methods doesn't show that they're right.", "quantities": [{"quantity": "the polar phase's mean static permittivity", "methods_and_checks": ["DFT, for one domain at 0 K, from structures that the learned potential PET-MAD proposed. Each functional has its own relaxations. Against measurements, the static permittivity of stress-free cells in r²SCAN+rVV10 had errors of −31 to +145% (8 values) in HfO2 and its alloys and −11 to +27% (6 values) in ZrO2 and its alloys."], "members": [{"member": "Sr", "r²SCAN+rVV10": 25.2, "r²SCAN": 26.0, "PBEsol": 26.5, "LDA": 24.8, "HSE06": 25.1}, {"member": "Mg", "r²SCAN+rVV10": 24.9, "r²SCAN": 25.7, "PBEsol": 26.2, "LDA": 24.6}, {"member": "Ca", "r²SCAN+rVV10": 25.1, "r²SCAN": 25.9, "PBEsol": 26.4, "HSE06": 24.9}, {"member": "Ba", "r²SCAN+rVV10": 25.3, "r²SCAN": 26.2, "PBEsol": 26.7, "LDA": 24.9, "HSE06": 25.3}, {"member": "Be", "r²SCAN+rVV10": 25.6, "r²SCAN": 27.1, "PBEsol": 29.8, "LDA": 27.1, "HSE06": 27.2}, {"member": "Zn", "r²SCAN+rVV10": 25.1, "r²SCAN": 25.8, "PBEsol": 26.4, "HSE06": 24.8}, {"member": "Cd", "r²SCAN+rVV10": 24.9, "r²SCAN": 25.7, "PBEsol": 26.2, "LDA": 24.5}, {"member": "Pb", "r²SCAN+rVV10": 25.5, "r²SCAN": 26.3, "PBEsol": 26.9, "LDA": 25.1, "HSE06": 25.4}, {"member": "Ni", "r²SCAN+rVV10": 24.5, "r²SCAN": 25.3, "PBEsol": 25.8, "LDA": 24.2, "HSE06": 24.4}, {"member": "Co", "note": "Its own record lists a doubt. In HSE06 the polar cell would deform if it were wholly free, so its permittivity is only that of a held cell. In LDA the polar phase's gap is under 0.6 eV, where a functional's error in the gap can weigh heavily on the responses.", "r²SCAN+rVV10": 25.0, "r²SCAN": 25.7, "PBEsol": 26.3, "LDA": 24.8}, {"member": "Mn", "r²SCAN+rVV10": 24.9, "r²SCAN": 25.7, "PBEsol": 26.3}]}, {"quantity": "the polar phase's e33, in C/m²", "methods_and_checks": ["DFT, for one domain at 0 K, from structures that the learned potential PET-MAD proposed. Each functional has its own relaxations. Signs are for an axis along the polarisation, as counted from the fluorite structure. This quantity wasn't checked against measurements in HfO2 or ZrO2."], "members": [{"member": "Sr", "r²SCAN+rVV10": -1.6, "r²SCAN": -1.4, "PBEsol": -1.49, "LDA": -1.74, "HSE06": -1.31}, {"member": "Mg", "r²SCAN+rVV10": -1.47, "r²SCAN": -1.31, "PBEsol": -1.38, "LDA": -1.6, "HSE06": -1.24}, {"member": "Ca", "r²SCAN+rVV10": -1.49, "r²SCAN": -1.29, "PBEsol": -1.38, "LDA": -1.62, "HSE06": -1.19}, {"member": "Ba", "r²SCAN+rVV10": -1.62, "r²SCAN": -1.42, "PBEsol": -1.53, "LDA": -1.8, "HSE06": -1.35}, {"member": "Be", "PBEsol": -3.01, "LDA": -2.9, "HSE06": -2.31}, {"member": "Zn", "r²SCAN+rVV10": -1.52, "r²SCAN": -1.32, "PBEsol": -1.42, "LDA": -1.67, "HSE06": -1.23}, {"member": "Cd", "r²SCAN+rVV10": -1.46, "r²SCAN": -1.26, "PBEsol": -1.36, "LDA": -1.59, "HSE06": -1.18}, {"member": "Pb", "r²SCAN+rVV10": -1.55, "r²SCAN": -1.35, "PBEsol": -1.46, "LDA": -1.72, "HSE06": -1.27}, {"member": "Ni", "r²SCAN+rVV10": -1.47, "r²SCAN": -1.3, "PBEsol": -1.36, "LDA": -1.57, "HSE06": -1.23}, {"member": "Co", "note": "Its own record lists a doubt. In HSE06 the polar cell would deform if it were wholly free. In LDA the polar phase's gap is under 0.6 eV, where a functional's error in the gap can weigh heavily on the responses.", "r²SCAN+rVV10": -1.52, "r²SCAN": -1.35, "PBEsol": -1.48, "LDA": -1.75}, {"member": "Mn", "r²SCAN+rVV10": -1.48, "r²SCAN": -1.3, "PBEsol": -1.41, "LDA": -1.64, "HSE06": -1.21}]}, {"quantity": "the polar phase's d33 with its plane clamped, in pm/V", "methods_and_checks": ["DFT, for one domain at 0 K, from structures that the learned potential PET-MAD proposed. Each functional has its own relaxations. Signs are for an axis along the polarisation, as counted from the fluorite structure. This quantity wasn't checked against measurements in HfO2 or ZrO2."], "members": [{"member": "Sr", "r²SCAN+rVV10": -4.48, "r²SCAN": -3.86, "PBEsol": -4.27, "LDA": -4.87, "HSE06": -3.45}, {"member": "Mg", "r²SCAN+rVV10": -3.95, "r²SCAN": -3.51, "PBEsol": -3.83, "LDA": -4.3, "HSE06": -3.21}, {"member": "Ca", "r²SCAN+rVV10": -4.03, "r²SCAN": -3.45, "PBEsol": -3.83, "LDA": -4.35, "HSE06": -3.06}, {"member": "Ba", "r²SCAN+rVV10": -4.62, "r²SCAN": -3.99, "PBEsol": -4.49, "LDA": -5.18, "HSE06": -3.66}, {"member": "Be", "note": "Its own record lists a doubt. The polar phase's softest strain has a modulus of 76 GPa in r²SCAN+rVV10, 65 GPa in r²SCAN, 47 GPa in PBEsol, 62 GPa in LDA and 52 GPa in HSE06, so the constants d that involve it are uncertain.", "r²SCAN": -6.45, "PBEsol": -12.2, "LDA": -9.89, "HSE06": -7.53}, {"member": "Zn", "r²SCAN+rVV10": -4.11, "r²SCAN": -3.52, "PBEsol": -3.97, "LDA": -4.52, "HSE06": -3.17}, {"member": "Cd", "r²SCAN+rVV10": -3.96, "r²SCAN": -3.39, "PBEsol": -3.81, "LDA": -4.33, "HSE06": -3.05}, {"member": "Pb", "r²SCAN+rVV10": -4.37, "r²SCAN": -3.75, "PBEsol": -4.25, "LDA": -4.89, "HSE06": -3.38}, {"member": "Ni", "r²SCAN+rVV10": -3.98, "r²SCAN": -3.49, "PBEsol": -3.81, "LDA": -4.26, "HSE06": -3.16}, {"member": "Co", "note": "Its own record lists a doubt. In HSE06 the polar cell would deform if it were wholly free. In LDA the polar phase's gap is under 0.6 eV, where a functional's error in the gap can weigh heavily on the responses.", "r²SCAN+rVV10": -4.14, "r²SCAN": -3.63, "PBEsol": -4.2, "LDA": -4.83}, {"member": "Mn", "r²SCAN+rVV10": -3.99, "r²SCAN": -3.48, "PBEsol": -3.95, "LDA": -4.46, "HSE06": -3.12}]}, {"quantity": "the tetragonal phase's mean static permittivity", "methods_and_checks": ["DFT, for one domain at 0 K, from structures that the learned potential PET-MAD proposed. Each functional has its own relaxations. Against measurements, the static permittivity of stress-free cells in r²SCAN+rVV10 had errors of −31 to +145% (8 values) in HfO2 and its alloys and −11 to +27% (6 values) in ZrO2 and its alloys."], "members": [{"member": "Sr", "r²SCAN+rVV10": 52.5, "r²SCAN": 66.1, "PBEsol": 56.5, "LDA": 41.0, "HSE06": 79.3}, {"member": "Mg", "r²SCAN+rVV10": 47.2, "r²SCAN": 56.6, "PBEsol": 50.7, "LDA": 39.0, "HSE06": 52.9}, {"member": "Ca", "r²SCAN+rVV10": 45.6, "r²SCAN": 52.8, "PBEsol": 48.7, "LDA": 38.5, "HSE06": 49.9}, {"member": "Ba", "note": "In HSE06 the tetragonal cell has distorted with the cell's own period, and only 33% of the Hf and Zr that could have eight bonds keep them. That can halve its permittivity. The other methods are in a less distorted form. In r²SCAN+rVV10 the tetragonal cell would deform if it were wholly free, so its permittivity is only that of a held cell. The other methods weren't tested for that. The tetragonal phase's ions don't respond linearly to fields of ±1 MV/cm in r²SCAN+rVV10, so its linear values may hold only for much smaller ones.", "PBEsol": 138.9, "LDA": 50.3, "HSE06": 34.3}, {"member": "Be", "note": "In HSE06 the tetragonal cell has distorted with the cell's own period, and only 55% of the Hf and Zr that could have eight bonds keep them. That can halve its permittivity. The other methods are in a less distorted form. In r²SCAN+rVV10 the tetragonal cell would deform if it were wholly free, so its permittivity is only that of a held cell. The other methods weren't tested for that.", "PBEsol": 46.4, "LDA": 37.5, "HSE06": 33.8}, {"member": "Zn", "r²SCAN+rVV10": 46.2, "r²SCAN": 53.4, "PBEsol": 49.5, "LDA": 38.9, "HSE06": 50.8}, {"member": "Cd", "r²SCAN+rVV10": 46.6, "r²SCAN": 54.4, "PBEsol": 50.2, "LDA": 39.3, "HSE06": 51.8}, {"member": "Pb", "note": "In HSE06 the tetragonal cell has distorted with the cell's own period, and only 59% of the Hf and Zr that could have eight bonds keep them. That can halve its permittivity. The other methods are in a less distorted form.", "r²SCAN+rVV10": 52.6, "r²SCAN": 85.2, "PBEsol": 59.8, "LDA": 41.7, "HSE06": 43.6}, {"member": "Ni", "r²SCAN+rVV10": 46.2, "r²SCAN": 52.8, "PBEsol": 51.0, "LDA": 38.5, "HSE06": 49.5}, {"member": "Co", "r²SCAN": 55.9, "PBEsol": 50.3, "LDA": 39.3, "HSE06": 52.4}, {"member": "Mn", "r²SCAN+rVV10": 47.0, "r²SCAN": 55.2, "PBEsol": 50.8, "LDA": 39.6, "HSE06": 51.7}]}, {"quantity": "the monoclinic phase's mean static permittivity", "methods_and_checks": ["DFT, for one domain at 0 K, from structures that the learned potential PET-MAD proposed. Each functional has its own relaxations. Against measurements, the static permittivity of stress-free cells in r²SCAN+rVV10 had errors of −31 to +145% (8 values) in HfO2 and its alloys and −11 to +27% (6 values) in ZrO2 and its alloys."], "members": [{"member": "Sr", "r²SCAN+rVV10": 19.9, "r²SCAN": 20.3, "PBEsol": 20.7, "LDA": 19.5, "HSE06": 19.5}, {"member": "Mg", "r²SCAN+rVV10": 19.2, "r²SCAN": 19.6, "PBEsol": 20.1, "LDA": 19.0, "HSE06": 18.9}, {"member": "Ca", "r²SCAN+rVV10": 19.5, "r²SCAN": 19.9, "PBEsol": 20.4, "LDA": 19.2, "HSE06": 19.1}, {"member": "Ba", "r²SCAN+rVV10": 20.1, "r²SCAN": 20.6, "PBEsol": 21.1, "LDA": 19.8, "HSE06": 19.8}, {"member": "Be", "r²SCAN+rVV10": 19.3, "r²SCAN": 19.7, "PBEsol": 20.2, "LDA": 19.1, "HSE06": 19.0}, {"member": "Zn", "r²SCAN+rVV10": 19.6, "r²SCAN": 20.0, "PBEsol": 20.5, "LDA": 19.3, "HSE06": 19.2}, {"member": "Cd", "r²SCAN+rVV10": 19.6, "r²SCAN": 19.9, "PBEsol": 20.4, "LDA": 19.3, "HSE06": 19.2}, {"member": "Pb", "r²SCAN+rVV10": 20.4, "r²SCAN": 20.7, "PBEsol": 21.3, "LDA": 20.1, "HSE06": 19.9}, {"member": "Ni", "r²SCAN+rVV10": 19.4, "r²SCAN": 19.8, "PBEsol": 20.3, "LDA": 19.3, "HSE06": 19.0}, {"member": "Co", "note": "Its own record lists a doubt. In LDA the monoclinic phase's gap is under 0.6 eV, where a functional's error in the gap can weigh heavily on the responses.", "r²SCAN+rVV10": 19.5, "r²SCAN": 19.8, "PBEsol": 20.4, "LDA": 19.3, "HSE06": 19.0}, {"member": "Mn", "r²SCAN+rVV10": 19.4, "r²SCAN": 19.8, "PBEsol": 20.4, "LDA": 19.3, "HSE06": 19.0}], "agreement": {"margin": 0.2, "all methods": {"on_each_member's_sign": {"agree": 11, "disagree": 0}, "on_each_pair's_order": {"agree": 22, "disagree": 0, "too_close_to_tell": 33}}, "r²SCAN against r²SCAN+rVV10": {"on_each_member's_sign": {"agree": 11, "disagree": 0}, "on_each_pair's_order": {"agree": 29, "disagree": 0, "too_close_to_tell": 26}, "mean_difference": 0.382, "mean_absolute_difference_as_percent_of_the_mean_size": 1.9, "mean_absolute_difference_in_changes_between_members_as_percent_of_their_mean_size": 15.2}, "PBEsol against r²SCAN+rVV10": {"on_each_member's_sign": {"agree": 11, "disagree": 0}, "on_each_pair's_order": {"agree": 29, "disagree": 0, "too_close_to_tell": 26}, "mean_difference": 0.9, "mean_absolute_difference_as_percent_of_the_mean_size": 4.6, "mean_absolute_difference_in_changes_between_members_as_percent_of_their_mean_size": 16.1}, "LDA against r²SCAN+rVV10": {"on_each_member's_sign": {"agree": 11, "disagree": 0}, "on_each_pair's_order": {"agree": 24, "disagree": 0, "too_close_to_tell": 31}, "mean_difference": -0.245, "mean_absolute_difference_as_percent_of_the_mean_size": 1.3, "mean_absolute_difference_in_changes_between_members_as_percent_of_their_mean_size": 25.9}, "HSE06 against r²SCAN+rVV10": {"on_each_member's_sign": {"agree": 11, "disagree": 0}, "on_each_pair's_order": {"agree": 27, "disagree": 0, "too_close_to_tell": 28}, "mean_difference": -0.391, "mean_absolute_difference_as_percent_of_the_mean_size": 2.0, "mean_absolute_difference_in_changes_between_members_as_percent_of_their_mean_size": 18.8}}}]}